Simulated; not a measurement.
{"formula": "Ho3CuGeS7", "space_group": "P6_3", "property": "electronic permittivity and Born charges", "method": {"name": "HSE06 perturbation theory, with the ions held, on the structure from r²SCAN", "program": "our DFT code", "known_error": "In our tests of HSE06 on 19 crystals without moments, the electronic permittivity was typically 2% from the measured one, and at worst 35% too low, but no tested crystal had 4f in the core."}, "notes": ["The indices and the reflectance, at normal incidence, hold well below the gap and above the vibrations, and the polarisability is by Clausius and Mossotti's relation. A single permittivity is a mean over directions, and the single index and the reflectance follow from the mean electronic permittivity. The principal indices are listed lowest first, and the birefringence is their spread.", "Tensors have x along a and y in the plane of a and b, and a Born tensor is that of the atom at its site's listed position, with a row for each direction of the field. An element's sites are numbered in the structure's order.", "The structure's stability wasn't tested in HSE06.", "The remaining notes are on the crystal's structure and ground state.", "Ho is calculated as trivalent, with its 4f electrons held in the core, so their moment and levels are left out. Its PAW file is pslibrary's, regenerated with an added f projector that was set by agreement with VASP.", "r²SCAN puts Cu's and Ag's filled d levels too high, so such a compound's gap is typically 0.6 to 1.1 eV too narrow, and can close."], "caution": "Some of these results are doubtful; see the notes after them.", "structure": {"cell": {"a": 9.761, "c": 5.861}, "sites": [["Ho", "6c", 0.1385, 0.3588, 0], ["Cu", "2a", 0, 0, 0.4235], ["Ge", "2b", "1/3", "2/3", 0.5808], ["S", "2b", "1/3", "2/3", 0.2062], ["S", "6c", 0.0971, 0.5751, 0.7412], ["S", "6c", 0.1042, 0.2598, 0.4477]], "relaxed_in": "r²SCAN", "starting_structure": "a calculated one from the Materials Project"}, "values": {"electronic_permittivity": 6.7, "refractive_index": 2.59, "principal_refractive_indices": [2.571, 2.596, 2.596], "birefringence": 0.025, "reflectance_below_the_gap": 0.196, "electronic_polarisability_Å3_per_formula_unit": 37.8, "electronic_permittivity_tensor": [[6.74, 0, 0], [0, 6.74, 0], [0, 0, 6.61]], "born_charges_e": [{"site": "Ho", "mean": 3.99, "tensor": [[3.44, -0.12, -0.29], [0, 4.79, -0.47], [-0.16, 0.05, 3.76]]}, {"site": "Cu", "mean": 0.32, "tensor": [[0.27, -0.03, 0], [0.03, 0.27, 0], [0, 0, 0.41]]}, {"site": "Ge", "mean": 2.94, "tensor": [[2.78, 0.16, 0], [-0.16, 2.78, 0], [0, 0, 3.26]]}, {"site": "S1", "mean": -2.12, "tensor": [[-1.95, -0.06, 0], [0.06, -1.95, 0], [0, 0, -2.46]]}, {"site": "S2", "mean": -2.09, "tensor": [[-2.39, 0.14, -0.12], [0.2, -2.11, 0.12], [-0.29, 0.09, -1.76]]}, {"site": "S3", "mean": -2.29, "tensor": [[-2.82, -0.08, -0.11], [-0.22, -1.63, 0.25], [-0.05, 0.2, -2.41]]}]}, "ground_state": {"method": "r²SCAN", "program": "our DFT code", "energy_above_hull_meV_per_atom": 0, "magnetic_order_without_4f_moments": "none"}, "notes_on_the_results": {"notes": ["The field's k-mesh was a little too coarse. So HSE06's response is corrected by two thirds of the change that r²SCAN shows from that mesh to a converged one, since HSE06's electronic permittivity changed by about that share in our tests. Uncorrected, the mean electronic permittivity is 6.56."]}, "run_times": {"this_property": ["Our DFT code, HSE06 single point (24 atoms, 12 k-points): 85 s on 16 vCPUs (AMD EPYC).", "Our DFT code, HSE06 DFPT permittivity and Born charges with their ground state (24 atoms, 12 k-points): 10 min on 32 vCPUs (AMD EPYC).", "Our DFT code, r²SCAN DFPT permittivity and Born charges with their ground state, 2 runs (24 atoms): 96 s (12 k-points) and 8.6 min (45 k-points, 288-point k-mesh for the field's response in a reduced basis) on 16 vCPUs (AMD EPYC).", "Together these used 8.6 vCPU-hours."]}}